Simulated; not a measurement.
{"formula": "Ti3V4Mo2", "space_group": "C2/m", "property": "orbital make-up of the electronic states", "method": {"name": "r²SCAN, with Löwdin's projections of the states", "program": "our DFT code", "known_error": "In our tests on 61 crystals, our DFT code and VASP agreed within 0.05 eV on a centre and 1 point on a share nine times in ten, but another choice of orbitals often changes a share by 10 to 60% of itself, and typically moves a centre by 0.1 eV, or by 0.3 for an early metal's d and 0.7 for a metal's p."}, "notes": ["Our DFT code projects the states on free atoms' orbitals, made orthogonal by Löwdin's method, and our own script averages over energy, so counts and shares are approximate.", "A shell's centre is the mean energy of the middle 80% of its filled states, over all its element's atoms, and its marks are the means around their 10% and 90% points. Its count includes its share of the bonds, so a formally empty shell has one too.", "Energies are from the Fermi level, and states are counted down to −17 eV. A shell may have gaps between its marks, so its centre is a mean and needn't be a level. Weight in a distant band can pull a mark far out, and the centre too.", "Densities of states are of both spins, and are converged to about 5%, except beside narrow peaks and in dips. Those at the Fermi level are averaged over about 0.1 eV, so beside a steep edge they take in its tail.", "The rest of the states lies in shells that aren't named, such as most elements' outer s, or in no orbital, as between the atoms. Most metals' empty p shells aren't projected on, so their neighbours' counts and shares take in part of that weight.", "The remaining notes are on the crystal's structure and ground state.", "r²SCAN can give a metal moments that are too large, or that the real one lacks, and can choose the wrong order."], "caution": "The crystal's structure or ground state is in some doubt; see the notes after the results.", "structure": {"cell": {"a": 9.824, "b": 3.115, "c": 9.416, "beta": 109}, "sites": [["Ti", "2a", 0, 0, 0], ["Ti", "4i", 0.3389, 0, 0.4384], ["V", "4i", 0.0069, 0, 0.3189], ["V", "4i", 0.3223, 0, 0.1147], ["Mo", "4i", 0.3306, 0, 0.7803]], "relaxed_in": "r²SCAN", "starting_structure": "a calculated one from the Alexandria database"}, "values": {"filled_shells": {"Ti 3d": {"electrons_per_atom": 2.9, "centre_eV": -1.4, "lower_mark_eV": -3.1, "upper_mark_eV": -0.3}, "V 3d": {"electrons_per_atom": 3.9, "centre_eV": -1.45, "lower_mark_eV": -3.0, "upper_mark_eV": -0.3}, "Mo 4d": {"electrons_per_atom": 5.5, "centre_eV": -2.01, "lower_mark_eV": -3.4, "upper_mark_eV": -0.6}}, "states_at_the_fermi_level_per_eV_per_atom": 1.08, "mean_states_per_eV_per_atom_in_ranges_from_the_fermi_level": {"−1.5 to 0 eV": 1.46, "−0.3 to 0 eV": 1.25, "0 to 0.3 eV": 1.0, "0 to 1.5 eV": 0.84}, "shares_at_the_fermi_level_percent": {"V 3d": 44, "Ti 3d": 29, "Mo 4d": 12, "the rest": 14}, "states_at_the_fermi_level_per_eV_per_atom_of_its_element": {"Ti 3d": 0.95, "V 3d": 1.06, "Mo 4d": 0.6}}, "ground_state": {"method": "r²SCAN", "program": "our DFT code", "energy_above_hull_meV_per_atom": 32, "magnetic_order": "antiferromagnetic"}, "notes_on_the_results": {"notes": ["Within 1.5 eV of the Fermi level the density of states, per eV and atom and averaged over about 0.1 eV, is highest (1.69) at −1.10 eV. It stays above half of that from −1.83 to +0.68 eV, which reaches beyond those 1.5 eV. Within 1.5 eV of the Fermi level it is lowest (0.53) at +0.95 eV.", "The remaining notes are on the crystal's structure and ground state.", "In its magnetic order, a distortion strains the crystal by up to 0.3%, which is averaged out in the structure that is given."]}, "run_times": {"this_property": ["Our DFT code, r²SCAN single point with density of states (18 atoms, 192 k-points, 1,232-point k-mesh for the density of states, spin-polarised): 3.3 min on 16 vCPUs (AMD EPYC)."]}}